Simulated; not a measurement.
{"step": "CNH2* → CNH* + H*", "face": "NiAl(100)", "about": "Part of a network of reactions for the thermal atomic layer deposition of NiAl on itself. The slab was cut from the crystal at rev-vdW-DF2's lattice (a = 2.881 Å), and is 8.6 Å thick, with its lowest 57% of atoms held and Al outermost. In rev-vdW-DF2 its surface energy is 26% above that of the lowest face that was tried, (110), at chemical potentials midway between those of the film's equilibria with its two neighbouring solids. In rev-vdW-DF2's tests of this slab with Cl, CO and an adatom, a finer k-mesh than the energies' moved an energy of adsorption by up to 0.02 eV (1.4%), a wider cell (where the site was the same) by 0.007 eV (0.4%), and more held layers by 0.03 eV (1.9%), where the percentages are of those energies' mean size.", "method": "Plane-wave PAW DFT in our DFT code. rev-vdW-DF2 made the structures and vibrations, from starts that learned potentials proposed, and r²SCAN+rVV10, optB88-vdW and RPBE are single points on those structures. optB88-vdW is close kin to rev-vdW-DF2, so their agreement shows little, and RPBE has no dispersion, so it binds large fragments too weakly. A star marks what is adsorbed. Each fragment is alone in its cell on a clean face, where a film that grows is crowded and rough. Energies are electronic, with no zero-point energy unless they say so. The slab is Al48Ni36, with its lowest 48 atoms held, in a cell of 1.00 nm² by 25 Å, with a dipole correction. Its k-mesh is 2×2 shifted for structures and 3×3 shifted for energies, which are extrapolated from a Gaussian smearing of 0.2 eV. Each energy had a search for lower electronic states. rev-vdW-DF2's also tested for a magnet, and the other methods have spin only where it found one. Wavenumbers are with the slab held still, so by the reduced mass the stretch of a bond to one of its atoms is too low, by up to about half where that atom is much the lighter. Reactants and products are each at their lowest found, and apart, from runs that aren't among those timed here. Atoms count as bonded within 1.22 times the sum of their covalent radii plus 0.1 Å, and hollows of different stacking aren't told apart.", "search": "The learned potential PET-MAD began 18 scans and 40 guesses with the bonds half made, and refined the lowest, which it also tried at 24 other places. Another learned potential climbed from 32 copies of the lowest tops. DFT tried 1 of the lowest paths, and a lower one may exist. Moves between sites and conformers are taken to be faster than the step. One calculator jumped between all these structures, which is the likely cause of any warning on its trajectory's energy.", "known_errors": ["Against 15 barriers of small molecules on Ru, Rh, Ir and NiAl, derived from measurements (three are those of functionals that match molecular beams, one of them RPBE), the mean absolute error was 0.41 eV (46% of the mean size) in rev-vdW-DF2, 0.50 (55%) in r²SCAN+rVV10, 0.35 (39%) in optB88-vdW and 0.16 (18%) in RPBE. On average rev-vdW-DF2 put the 7 from the gas 0.56 eV (77%) too low, the 5 splittings on the surface 0.29 eV (31%) too low and the 3 recombinations 0.28 eV (22%) too high. In rev-vdW-DF2, 29 differences between them of over 0.2 eV (0.87 on average) were 58% off, and 86% had the right sign. So rev-vdW-DF2 missed our pass mark (0.2 eV and 25%, with differences under 50% off and 85% right in sign). RPBE met it. Trends between faces are barely tested. No measured case had a halogen, a precursor or a large ligand, or was on Mo or a silicide.", "A random 162 steps were searched again on PET-MAD alone, about three times as hard and from another seed. In rev-vdW-DF2 its top was over 0.1 eV lower (about 14% of a typical barrier) in 24, and that much higher in 11. Only 10 of the lower ones were converged saddles that lead to the products, and those were at most 0.5 eV lower.", "As a test of the program alone, VASP made r²SCAN+rVV10 single points on the same structures for 1099 steps of smaller fragments without spin. Its barriers differed from our DFT code's by a mean 0.004 eV (0.6% of their mean size), and by at most 0.03."], "outcome": "The top is a saddle that was converged on DFT's forces, with a negative curvature along its mode. DFT relaxations from its two sides gave the structures before and after it. Those could stop at 0.05 eV/Å, so either may be a shelf and no true minimum.", "top_above_the_reactants_eV": {"rev-vdW-DF2": 0.94, "r²SCAN+rVV10": 1.14, "optB88-vdW": 0.89, "RPBE": 1.01, "range": "0.25 eV, 25% of their mean size (0.25 eV without RPBE)"}, "reaction_energy_eV": {"rev-vdW-DF2": -0.98, "r²SCAN+rVV10": -0.98, "optB88-vdW": -1.09, "RPBE": -0.88, "range": "0.21 eV, 21% of their mean size (0.11 eV without RPBE)", "signs": "agree"}, "rates": {"about": "By transition-state theory, at kT/h over the highest in free energy of the top and the two sides, with no tunnelling, diffusion or count of equivalent paths. Where two fragments meet, a constant is per site, and is to be multiplied by both coverages. The adsorbate's atoms vibrate harmonically on a rigid slab, with imaginary modes and those under 50 cm⁻¹ raised to that, which understates the entropy of what is loosely bound.", "°C": [200, 300, 400], "forward": {"rev-vdW-DF2_zero_point_change_to_the_top_eV": -0.19, "rev-vdW-DF2_prefactor_over_the_top_at_300_°C_per_s": "6.8e+12", "log10_rate_constant_per_s": {"rev-vdW-DF2": [4.9, 6.3, 7.3], "r²SCAN+rVV10": [2.7, 4.6, 5.8], "optB88-vdW": [5.3, 6.7, 7.6], "RPBE": [4.1, 5.7, 6.8], "range": [2.6, 2.1, 1.8], "range_without_RPBE": [2.6, 2.1, 1.8]}}, "backward": {"rev-vdW-DF2_zero_point_change_to_the_top_eV": -0.05, "rev-vdW-DF2_prefactor_over_the_top_at_300_°C_per_s": "9.4e+12", "log10_rate_constant_per_s": {"rev-vdW-DF2": [-7.0, -3.4, -1.0], "r²SCAN+rVV10": [-9.1, -5.2, -2.5], "optB88-vdW": [-7.7, -4.0, -1.5], "RPBE": [-6.7, -3.3, -0.8], "range": [2.4, 1.9, 1.7], "range_without_RPBE": [2.1, 1.8, 1.5]}}}, "in_rev-vdW-DF2": {"apart": {"CNH2*": "C to 4 Al and 1 Ni; N to 1 Al", "CNH*": "C to 4 Al and 1 Ni; N to 2 Al", "H*": "H to 1 Al"}, "along_the_path": {"before": {"eV_against_the_top_on_the_structures_mesh": -0.92, "parting_N2–H4_Å": 1.03, "bonded": "C to 4 Al and 1 Ni; N to 1 Al"}, "top": {"eV_against_the_top_on_the_structures_mesh": 0.0, "parting_N2–H4_Å": 1.5, "bonded": "C to 3 Al and 1 Ni; N to 1 Al; H to 1 Al"}, "after": {"eV_against_the_top_on_the_structures_mesh": -0.96, "parting_N2–H4_Å": 2.62, "bonded": "C to 3 Al; N to 1 Al; H to 1 Al"}}, "at_the_top": {"bonds_to_the_slab_Å": {"C1–Al(s)": [1.94, 1.97, 2.45], "C1–Ni(s)": [2.22], "N2–Al(s)": [1.93], "H4–Al(s)": [1.77]}, "own_bonds_Å": {"C1–N2": 1.43, "N2–H3": 1.03}, "bader_charge_e": -2.39, "bader_charges_e": {"C1": -1.2, "N2": -1.24, "H3": 0.38, "H4": -0.32}, "work_function_eV": {"clean": 4.22, "with_it": 4.05}, "d_band_centre_of_the_bonded_atoms_when_clean_eV": -1.98, "largest_move_of_a_slab_atom_Å": 0.19, "wavenumbers_cm-1": "1249i 249 308 347 486 537 612 831 1040 1123 1304 3342", "structure_Å": "C1 0.00 0.00 0.81; N2 0.36 1.17 1.55; H3 0.09 1.18 2.54; H4 1.86 1.12 1.59; Ni(s) 0.46 0.35 -1.34; Al(s) -1.73 -0.16 -0.04; Al(s) 0.80 -1.67 0.12; Al(s) 0.02 2.33 0.05; Al(s) 2.61 0.71 0.05"}}, "run_times": ["a search for a fragment's poses with the learned potential PET-MAD (88 atoms): 194 s on 16 vCPUs (Intel Xeon).", "a search for a step's saddles with the learned potential PET-MAD (88 atoms): 1,257 s on 16 vCPUs (Intel Xeon).", "rev-vdW-DF2 search for a saddle and its ends in our DFT code, with the learned potential PET-MAD choosing the steps (88 atoms): 461 s on 16 vCPUs (AMD EPYC).", "rev-vdW-DF2 relaxation of a slab in our DFT code (84 atoms): 53 s on 16 vCPUs (Intel Xeon).", "rev-vdW-DF2 single point on a slab in our DFT code, with a search for lower electronic states, 3 runs (84 to 88 atoms): 25 to 516 s each on 16 vCPUs (AMD EPYC, Intel Xeon).", "r²SCAN+rVV10 single point on a slab in our DFT code, with a search for lower electronic states, 2 runs (84 to 88 atoms): 110 to 214 s each on 16 vCPUs (AMD EPYC, Intel Xeon).", "optB88-vdW single point on a slab in our DFT code, with a search for lower electronic states, 2 runs (84 to 88 atoms): 37 to 60 s each on 16 vCPUs (AMD EPYC, Intel Xeon).", "RPBE single point on a slab in our DFT code, with a search for lower electronic states, 2 runs (84 to 88 atoms): 34 to 58 s each on 16 vCPUs (AMD EPYC, Intel Xeon).", "searches for saddles and their ends with a learned potential, and not DFT (88 atoms): 16 s on one shared H100.", "rev-vdW-DF2 force constants of an adsorbate by finite differences in our DFT code (88 atoms): 601 s on 16 vCPUs (Intel Xeon)."]}